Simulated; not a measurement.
{"formula": "Sc2ZnIn", "space_group": "Fm-3m", "property": "a calculation that gave no result", "of": {"calculation": "magnetocrystalline anisotropy", "settings": {"functional": "r2SCAN", "self-consistent": false}}, "method": {"name": "magnetocrystalline anisotropy, for the crystal as relaxed in r²SCAN", "program": "dft"}, "caution": "The crystal's structure or ground state is in some doubt; see the notes after the results.", "structure": {"cell": {"a": 6.894}, "sites": [["Sc", "8c", 0.25, 0.25, 0.25], ["Zn", "4a", 0, 0, 0], ["In", "4b", 0.5, 0.5, 0.5]], "relaxed_in": "r²SCAN", "starting_structure": "a calculated one from the Materials Project"}, "ground_state": {"method": "r²SCAN", "program": "dft", "energy_above_hull_meV_per_atom": 23, "magnetic_order": "ferromagnetic", "kind_of_order_is_decided_in_this_method": false}, "notes_on_the_results": {"notes": ["No orbital moments are given, since the spins' response to spin–orbit coupling could not be solved. By its cubic symmetry the crystal has no anisotropy of second order.", "The remaining notes are on the crystal's structure and ground state.", "Another structure of this formula, one from Alexandria in space group P4/mmm, lies 19 meV per atom below the crystal.", "The magnetic order is undecided, since the lowest states are too close to rank with confidence. DFT often gives a metal weak moments that the real one lacks, so this one's may not be real."]}, "run_times": {"this_calculation": ["r²SCAN single point with force-theorem magnetic anisotropy, stopped by an error (4 atoms, 8×8×8 k-mesh, spin-polarised): 8 s on 16 vCPUs (Intel Xeon)."]}}